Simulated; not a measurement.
{"step": "CCHCHC* → CHCHC* + C*", "face": "C54-TiSi₂(111)", "about": "Part of a network of reactions for the thermal atomic layer deposition of TiSi2 on itself. The slab was cut from the crystal at rev-vdW-DF2's lattice (a = 4.805, b = 8.267, c = 8.541 Å), and is 6.9 Å thick, with its lowest 42% of atoms held and Si outermost. In rev-vdW-DF2 it had the lowest surface energy of 26 endings of 9 low-index faces that aren't polar, each in its smallest cell, at chemical potentials midway between those of the film's equilibria with its two neighbouring solids. In rev-vdW-DF2's tests of this slab with Cl, CO and an adatom, a finer k-mesh than the energies' moved an energy of adsorption by up to 0.01 eV (1.1%), a wider cell (where the site was the same) by 0.006 eV (0.5%), and more held layers by 0.04 eV (3.5%), where the percentages are of those energies' mean size. The film is taken to be this form of the crystal, though it may grow in another, or be amorphous.", "method": "Plane-wave PAW DFT in our DFT code. rev-vdW-DF2 made the structures and vibrations, from starts that learned potentials proposed, and r²SCAN+rVV10, optB88-vdW and RPBE are single points on those structures. optB88-vdW is close kin to rev-vdW-DF2, so their agreement shows little, and RPBE has no dispersion, so it binds large fragments too weakly. A star marks what is adsorbed. Each fragment is alone in its cell on a clean face, where a film that grows is crowded and rough. Energies are electronic, with no zero-point energy unless they say so. The slab is Ti24Si48, with its lowest 30 atoms held, in a cell of 1.36 nm² by 22.5 Å, with a dipole correction. Its k-mesh is 2×2 shifted for structures and 3×3 for energies, which are extrapolated from a Gaussian smearing of 0.2 eV. Each energy had a search for lower electronic states. rev-vdW-DF2's also tested for a magnet, and the other methods have spin only where it found one. Wavenumbers are with the slab held still, so by the reduced mass the stretch of a bond to one of its atoms is too low, by up to about half where that atom is much the lighter. Reactants and products are each at their lowest found, and apart, from runs that aren't among those timed here. Atoms count as bonded within 1.22 times the sum of their covalent radii plus 0.1 Å, and hollows of different stacking aren't told apart.", "search": "The learned potential PET-MAD began 18 scans and 40 guesses with the bonds half made, and refined the lowest, which it also tried at 24 other places. Another learned potential climbed from 32 copies of the lowest tops. DFT tried 2 of the lowest paths, and a lower one may exist. Moves between sites and conformers are taken to be faster than the step. One calculator jumped between all these structures, which is the likely cause of any warning on its trajectory's energy.", "known_errors": ["Against 15 barriers of small molecules on Ru, Rh, Ir and NiAl, derived from measurements (three are those of functionals that match molecular beams, one of them RPBE), the mean absolute error was 0.41 eV (46% of the mean size) in rev-vdW-DF2, 0.50 (55%) in r²SCAN+rVV10, 0.35 (39%) in optB88-vdW and 0.16 (18%) in RPBE. On average rev-vdW-DF2 put the 7 from the gas 0.56 eV (77%) too low, the 5 splittings on the surface 0.29 eV (31%) too low and the 3 recombinations 0.28 eV (22%) too high. In rev-vdW-DF2, 29 differences between them of over 0.2 eV (0.87 on average) were 58% off, and 86% had the right sign. So rev-vdW-DF2 missed our pass mark (0.2 eV and 25%, with differences under 50% off and 85% right in sign). RPBE met it. Trends between faces are barely tested. No measured case had a halogen, a precursor or a large ligand, or was on Mo or a silicide.", "A random 162 steps were searched again on PET-MAD alone, about three times as hard and from another seed. In rev-vdW-DF2 its top was over 0.1 eV lower (about 14% of a typical barrier) in 24, and that much higher in 11. Only 10 of the lower ones were converged saddles that lead to the products, and those were at most 0.5 eV lower.", "As a test of the program alone, VASP made r²SCAN+rVV10 single points on the same structures for 1099 steps of smaller fragments without spin. Its barriers differed from our DFT code's by a mean 0.004 eV (0.6% of their mean size), and by at most 0.03."], "outcome": "The top is a saddle that was converged on DFT's forces, with a negative curvature along its mode. DFT relaxations from its two sides gave the structures before and after it. Those could stop at 0.05 eV/Å, so either may be a shelf and no true minimum.", "top_above_the_reactants_eV": {"rev-vdW-DF2": 1.17, "r²SCAN+rVV10": 1.25, "optB88-vdW": 1.19, "RPBE": 1.32, "range": "0.15 eV, 12% of their mean size (0.08 eV without RPBE)"}, "reaction_energy_eV": {"rev-vdW-DF2": -0.07, "r²SCAN+rVV10": -0.04, "optB88-vdW": -0.09, "RPBE": 0.06, "range": "0.15 eV, of values near zero (0.05 eV without RPBE)", "signs": "differ, but only by RPBE's"}, "rates": {"about": "By transition-state theory, at kT/h over the highest in free energy of the top and the two sides, with no tunnelling, diffusion or count of equivalent paths. Where two fragments meet, a constant is per site, and is to be multiplied by both coverages. The adsorbate's atoms vibrate harmonically on a rigid slab, with imaginary modes and those under 50 cm⁻¹ raised to that, which understates the entropy of what is loosely bound.", "°C": [200, 300, 400], "forward": {"rev-vdW-DF2_zero_point_change_to_the_top_eV": -0.1, "rev-vdW-DF2_prefactor_over_the_top_at_300_°C_per_s": "1.0e+13", "log10_rate_constant_per_s": {"rev-vdW-DF2": [1.5, 3.6, 5.1], "r²SCAN+rVV10": [0.7, 2.9, 4.5], "optB88-vdW": [1.4, 3.5, 4.9], "RPBE": [-0.1, 2.3, 3.9], "range": [1.6, 1.3, 1.2], "range_without_RPBE": [0.8, 0.7, 0.6]}}, "backward": {"rev-vdW-DF2_zero_point_change_to_the_top_eV": -0.03, "rev-vdW-DF2_prefactor_over_the_top_at_300_°C_per_s": "6.3e+12", "log10_rate_constant_per_s": {"rev-vdW-DF2": [-0.1, 2.1, 3.7], "r²SCAN+rVV10": [-0.7, 1.7, 3.4], "optB88-vdW": [-0.5, 1.8, 3.5], "RPBE": [-0.4, 1.9, 3.6], "range": [0.6, 0.4, 0.3], "range_without_RPBE": [0.6, 0.4, 0.3]}}}, "in_rev-vdW-DF2": {"apart": {"CCHCHC*": "C to 3 Si and 2 Ti; C to 1 Ti (×2); C to 2 Si and 1 Ti", "C*": "C to 3 Si and 2 Ti", "CHCHC*": "C to 2 Si and 2 Ti; C to 1 Si and 1 Ti"}, "along_the_path": {"before": {"eV_against_the_top_on_the_structures_mesh": -0.16, "parting_C1–C2_Å": 1.6, "bonded": "C to 2 Si and 2 Ti (×2); C to 1 Si and 1 Ti; C to 2 Ti"}, "top": {"eV_against_the_top_on_the_structures_mesh": 0.0, "parting_C1–C2_Å": 1.94, "bonded": "C to 2 Si and 2 Ti (×2); C to 1 Si and 1 Ti; C to 1 Ti"}, "after": {"eV_against_the_top_on_the_structures_mesh": -1.02, "parting_C1–C2_Å": 2.85, "bonded": "C to 2 Si and 2 Ti (×2); C to 1 Si and 1 Ti"}}, "at_the_top": {"bonds_to_the_slab_Å": {"C1–Si(s)": [1.86, 1.87], "C1–Ti(s)": [2.07, 2.25], "C2–Si(s)": [1.9], "C2–Ti(s)": [2.41], "C4–Ti(s)": [2.56], "C6–Si(s)": [1.89, 1.99], "C6–Ti(s)": [2.23, 2.46]}, "own_bonds_Å": {"C2–H3": 1.09, "C2–C4": 1.48, "C4–H5": 1.11, "C4–C6": 1.47}, "bader_charge_e": -4.19, "bader_charges_e": {"C1": -1.81, "C2": -0.69, "H3": 0.06, "C4": -0.17, "H5": 0.02, "C6": -1.59}, "work_function_eV": {"clean": 4.68, "with_it": 4.49}, "d_band_centre_of_the_bonded_atoms_when_clean_eV": 1.08, "largest_move_of_a_slab_atom_Å": 1.12, "wavenumbers_cm-1": "263i 248 294 350 398 440 474 567 632 734 786 869 958 1081 1200 1306 2875 3056", "structure_Å": "C1 0.00 0.00 0.05; C2 -1.42 0.96 0.97; H3 -0.86 1.21 1.87; C4 -2.44 1.97 0.60; H5 -2.27 2.89 1.19; C6 -3.82 1.81 0.15; Ti(s) -0.04 -1.28 -1.79; Ti(s) -0.27 1.78 -0.98; Si(s) 1.76 0.27 -0.54; Si(s) -1.60 -0.87 0.46; Ti(s) -3.06 2.51 -1.82; Ti(s) -6.02 1.74 -0.96; Si(s) -4.10 0.12 -0.66; Si(s) -4.61 3.64 0.18"}}, "notes_on_the_results": {"doubts": ["CCHCHC* moves an atom of the slab by 0.94 Å, so it doesn't simply lie on the face as that was cut.", "C* moves an atom of the slab by 1.31 Å, so it doesn't simply lie on the face as that was cut.", "The top moves an atom of the slab by 1.12 Å, so it doesn't simply lie on the face as that was cut."]}, "run_times": ["a search for a fragment's poses with the learned potential PET-MAD (78 atoms): 347 s on 16 vCPUs (AMD EPYC).", "a search for a step's saddles with the learned potential PET-MAD (78 atoms): 393 s on 16 vCPUs (AMD EPYC).", "rev-vdW-DF2 search for a saddle and its ends in our DFT code, with the learned potential PET-MAD choosing the steps (78 atoms): 488 s on 16 vCPUs (Intel Xeon).", "rev-vdW-DF2 relaxation of a slab in our DFT code (72 atoms): 25 s on 16 vCPUs (AMD EPYC).", "rev-vdW-DF2 single point on a slab in our DFT code, with a search for lower electronic states, 3 runs (72 to 78 atoms): 15 to 290 s each on 16 vCPUs (AMD EPYC).", "r²SCAN+rVV10 single point on a slab in our DFT code, with a search for lower electronic states, 2 runs (72 to 78 atoms): 68 to 102 s each on 16 vCPUs (AMD EPYC).", "optB88-vdW single point on a slab in our DFT code, with a search for lower electronic states, 2 runs (72 to 78 atoms): 23 to 43 s each on 16 vCPUs (AMD EPYC).", "RPBE single point on a slab in our DFT code, with a search for lower electronic states, 2 runs (72 to 78 atoms): 26 to 31 s each on 16 vCPUs (AMD EPYC).", "searches for saddles and their ends with a learned potential, and not DFT (78 atoms): 20 s on one shared H100.", "rev-vdW-DF2 force constants of an adsorbate by finite differences in our DFT code (78 atoms): 418 s on 16 vCPUs (AMD EPYC)."]}